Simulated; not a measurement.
{"material": "amorphous SiO₂/largely crystalline HfO₂ with an oxide layer of 75% Ti and 25% Pr", "family": "dipole layers between amorphous silica and largely crystalline hafnia", "design": {"dopant": "Ti", "codopant": "Pr", "share": 25}, "added_cations_1e14_per_cm2": {"Pr": 1.81, "Ti": 5.44}, "method": "Learned potentials made this structure. NEP89 quenched the two films, and PET-MAD relaxed them, and then, with every mass set to 25 u, melted the middle of the stack at 5000 K, held it at 3200 K for 4.5 ps, cooled it to 1400 K in 9 ps and then to 100 K, and relaxed it. r²SCAN in our DFT code at 500 eV (PAW, Γ point, dipole correction) then relaxed it for up to 12 steps, towards 0.12 eV/Å. Atoms tagged 0 stayed where the potentials put them, and those tagged 2 moved as one body. The undoped stacks' and crystalline oxides' values were calculated beforehand in our DFT code, with the same PAW files. A threshold shift is the vacuum step of a blank, which is the same stack with a layer of HfO₂, less this stack's. The learned potential is poor for open 4f shells, so it melted La in place of Pr, and only the DFT relaxation tells the two apart. There Pr is trivalent, with its 4f electrons held in the core, so their levels are left out of the gap.", "check_against_measurements": "This method missed its check: for six elements, differences between mean shifts were 0.32 V off, where 0.25 was allowed and predicting no change gives 0.44. That supports a large change's direction, and not its size. The other quantities are unchecked. No measured shift was compared for Pr. Measured with Ti alone, in other stacks: about +0.25 V for 1 nm of its oxide (Maeng et al., Applied Physics Letters 96, 082905, 2010).", "limits": "There is no silicon channel, gate metal or fixed charge, and the layer was put at the interface by hand. The potentials have no explicit long-range electrostatics. PET-MAD's energies favour large dipoles more than r²SCAN's do, so it probably exaggerates differences between layers. The slab's free faces can set its gap. The melt's height is fixed by an assumed volume for each oxide, which the added thickness mostly repeats.", "note": "This is one small glass. Its step scatters from glass to glass by 0.6 to 1.2 V, depending on the layer, so only the mean of many is a prediction. A state's shares are as our DFT code divides it among the atoms, and another division would give other shares.", "caution": "Some of these results are doubtful; see the notes after them.", "zero_of_the_shifts": "The blank only adds HfO₂ to HfO₂, which should shift nothing, yet its vacuum step lies 0.26 ± 0.05 V from that of the stack with no layer, for an unknown cause. So the zero of these shifts is unsure by about that much, and those from the blank were mostly more negative than the measured ones. This layer's mean shift is negative from the blank and positive from the stack with no layer, so the calculation doesn't show which way it moves a threshold.", "threshold_shift_of_all_cells_V": {"mean": -0.144, "standard_error": 0.068, "cells": 127, "mean_from_the_stack_with_no_layer": 0.122}, "r2SCAN": {"vacuum_step_hafnia_less_silica_eV": -0.645, "slab_gap_eV": 3.074, "highest_filled_state_shares": {"O": 0.94, "Si": 0.0, "Hf": 0.05, "Ti": 0.01, "Pr": 0.0}, "lowest_empty_state_shares": {"O": 0.19, "Si": 0.01, "Hf": 0.01, "Ti": 0.78, "Pr": 0.01}, "threshold_shift_V": -0.914, "largest_force_left_eV_per_angstrom": 0.072, "dopants": {"Pr": {"effective_coordination_number": 5.88, "oxygen_bond_angstrom": 2.49, "share_of_its_oxygens_on_Si": 0.54, "share_of_its_oxygens_on_Hf": 0.46}, "Ti": {"effective_coordination_number": 4.4, "oxygen_bond_angstrom": 1.882, "share_of_its_oxygens_on_Si": 0.29, "share_of_its_oxygens_on_Hf": 0.5}}, "Si_O_Si_bridges": 41, "oxygens_on_one_Si": 14, "O_O_bonds": 0}, "structure_from_the_learned_potentials": {"cell_angstrom": [10.5, 10.5, 29.0], "elements": "O O Si O O O O Si Si O O Si O O O Si O O Si Si Si O O Si O O O Si O O Si Si O O O O O Si Si O O O Si Si O O Si O O Si O O O O O O O O O Si O Si Si O O O O Si Si O O Si O Hf O Hf O Hf Hf O O Hf Hf O O O O Hf O O O O O O O Hf O Hf O Hf O Hf O O Hf O O Hf O O O Hf O Hf O O O O O Hf O O O Hf O O O O Hf Hf O Hf Hf Hf O O O Hf O O O O O Hf Ti O Pr Ti O O O O O Ti O Ti O Ti O O O O O O Pr Ti O", "tags": "01110100010100111001001000001100110001001010111011101010000110101111011111221112112122221122211211111212211122222222111112111212122112122221122211111111111111111111111", "positions_angstrom": [[2.293, 9.936, 7.16], [7.59, 0.608, 10.279], [7.081, 7.886, 11.899], [3.047, 5.045, 11.115], [10.026, 10.475, 7.365], [1.452, 3.267, 12.278], [7.614, 9.796, 6.056], [3.198, 8.731, 6.566], [0.568, 2.601, 8.633], [6.922, 9.317, 12.649], [9.346, 1.275, 5.268], [3.86, 1.193, 11.104], [1.461, 1.271, 8.641], [9.196, 4.045, 5.4], [5.966, 4.803, 14.653], [6.526, 6.076, 9.739], [5.146, 10.382, 14.941], [6.15, 9.936, 8.212], [1.002, 10.329, 8.06], [6.278, 6.392, 14.409], [3.392, 6.002, 7.442], [3.493, 7.612, 7.718], [6.575, 6.669, 12.835], [0.441, 7.893, 5.765], [5.853, 1.203, 6.25], [0.282, 7.858, 7.407], [1.754, 5.787, 7.508], [6.083, 5.442, 6.707], [8.077, 5.683, 10.025], [4.854, 0.276, 10.199], [0.398, 6.431, 8.217], [9.341, 2.633, 6.189], [5.548, 4.926, 10.336], [3.934, 2.718, 10.451], [2.081, 8.043, 5.494], [0.166, 2.857, 7.091], [4.703, 9.292, 6.084], [4.056, 4.323, 10.033], [6.062, 10.117, 6.596], [10.09, 9.16, 5.184], [1.092, 10.348, 18.208], [6.029, 2.026, 8.711], [1.627, 6.124, 15.028], [9.2, 10.286, 5.96], [1.048, 9.448, 9.436], [0.98, 3.813, 9.596], [1.11, 9.98, 10.975], [9.614, 5.577, 7.622], [10.088, 0.105, 11.197], [5.056, 3.485, 14.345], [9.703, 2.153, 9.509], [6.267, 6.156, 8.15], [10.499, 6.316, 15.049], [4.55, 5.86, 6.241], [2.322, 0.624, 11.152], [10.116, 6.56, 5.254], [7.469, 5.895, 5.934], [5.995, 3.833, 6.711], [8.076, 2.392, 7.169], [6.201, 0.558, 9.384], [8.742, 7.607, 11.685], [9.087, 5.544, 6.045], [9.037, 1.241, 10.707], [3.85, 4.76, 8.412], [1.394, 8.92, 12.131], [2.037, 5.323, 13.684], [6.371, 7.558, 10.457], [2.647, 4.363, 12.558], [6.465, 2.39, 7.193], [4.942, 7.19, 14.783], [0.06, 6.7, 9.771], [9.343, 6.338, 10.802], [4.882, 4.985, 17.859], [8.207, 0.898, 19.706], [4.636, 0.511, 21.806], [8.128, 1.773, 23.385], [4.454, 0.779, 12.581], [10.021, 3.49, 18.567], [8.943, 5.289, 16.021], [6.374, 2.924, 23.814], [7.78, 5.005, 17.819], [6.595, 8.818, 18.51], [9.874, 4.358, 22.283], [9.746, 9.852, 20.106], [4.635, 5.76, 21.801], [9.881, 0.482, 23.759], [1.125, 0.516, 21.802], [4.63, 7.02, 23.382], [2.349, 7.563, 14.928], [6.31, 7.222, 19.834], [9.884, 8.173, 23.812], [8.131, 8.489, 21.999], [4.633, 8.487, 21.994], [6.388, 9.976, 20.206], [8.322, 2.472, 18.14], [4.629, 1.773, 23.385], [4.358, 2.434, 18.158], [4.692, 5.943, 19.693], [8.541, 3.497, 15.327], [3.913, 7.203, 16.527], [6.462, 2.027, 16.622], [1.126, 1.773, 23.384], [1.419, 2.759, 18.368], [1.125, 3.24, 21.993], [1.127, 7.024, 23.379], [3.014, 1.879, 20.274], [7.923, 0.479, 14.668], [6.382, 3.39, 18.207], [6.385, 0.482, 23.757], [4.628, 3.234, 21.99], [2.878, 5.731, 23.744], [9.881, 9.61, 22.286], [8.124, 5.766, 21.802], [2.877, 4.354, 22.28], [8.126, 3.239, 21.995], [1.12, 5.764, 21.799], [4.188, 3.037, 15.641], [2.499, 5.501, 16.368], [6.4, 4.627, 20.054], [4.504, 1.119, 16.46], [2.898, 9.821, 20.077], [2.878, 8.171, 23.81], [3.081, 4.647, 19.764], [2.999, 3.976, 17.898], [9.981, 1.931, 19.997], [6.379, 5.731, 23.758], [9.602, 4.725, 20.058], [6.378, 8.172, 23.816], [4.671, 0.907, 19.766], [6.384, 9.606, 22.288], [8.136, 0.515, 21.804], [1.324, 1.08, 19.816], [7.998, 5.977, 19.651], [6.377, 4.358, 22.285], [6.402, 2.011, 19.732], [9.876, 2.924, 23.812], [2.878, 0.481, 23.753], [8.13, 7.02, 23.386], [2.877, 2.922, 23.81], [2.916, 8.877, 16.946], [8.483, 7.656, 18.582], [1.13, 8.49, 21.988], [9.875, 5.732, 23.754], [2.881, 9.606, 22.285], [8.241, 1.824, 15.942], [10.04, 9.174, 16.539], [9.377, 8.817, 14.341], [10.49, 3.529, 11.256], [0.746, 7.835, 18.795], [8.091, 10.187, 18.104], [0.668, 10.168, 14.51], [5.017, 10.379, 18.032], [9.094, 2.405, 11.845], [0.8, 0.235, 16.277], [4.024, 3.735, 13.12], [9.855, 8.944, 18.415], [6.098, 2.298, 13.888], [6.18, 0.483, 13.631], [2.579, 0.801, 15.943], [3.515, 7.249, 18.758], [10.055, 1.523, 16.415], [9.947, 5.175, 11.753], [5.682, 7.792, 17.17], [7.706, 6.748, 15.161], [2.818, 9.598, 13.848], [2.333, 8.702, 18.656], [10.425, 4.832, 17.209]]}, "structure_after_r2SCAN": {"cell_angstrom": [10.5, 10.5, 29.0], "elements": "O O Si O O O O Si Si O O Si O O O Si O O Si Si Si O O Si O O O Si O O Si Si O O O O O Si Si O O O Si Si O O Si O O Si O O O O O O O O O Si O Si Si O O O O Si Si O O Si O Hf O Hf O Hf Hf O O Hf Hf O O O O Hf O O O O O O O Hf O Hf O Hf O Hf O O Hf O O Hf O O O Hf O Hf O O O O O Hf O O O Hf O O O O Hf Hf O Hf Hf Hf O O O Hf O O O O O Hf Ti O Pr Ti O O O O O Ti O Ti O Ti O O O O O O Pr Ti O", "tags": "01110100010100111001001000001100110001001010111011101010000110101111011111221112112122221122211211111212211122222222111112111212122112122221122211111111111111111111111", "positions_angstrom": [[2.293, 9.936, 7.16], [7.526, 0.643, 10.289], [7.118, 7.993, 11.764], [2.969, 5.125, 11.002], [10.026, 10.475, 7.365], [1.468, 3.311, 12.244], [7.614, 9.796, 6.056], [3.198, 8.731, 6.566], [0.568, 2.601, 8.633], [6.981, 9.414, 12.514], [9.346, 1.275, 5.268], [3.801, 1.222, 11.045], [1.461, 1.271, 8.641], [9.196, 4.045, 5.4], [6.029, 4.979, 14.496], [6.523, 6.115, 9.737], [5.223, 10.526, 14.823], [6.15, 9.936, 8.212], [1.002, 10.329, 8.06], [6.316, 6.558, 14.187], [3.392, 6.002, 7.442], [3.493, 7.612, 7.718], [6.564, 6.73, 12.597], [0.441, 7.893, 5.765], [5.853, 1.203, 6.25], [0.282, 7.858, 7.407], [1.754, 5.787, 7.508], [6.083, 5.442, 6.707], [8.065, 5.685, 10.033], [4.75, 0.288, 10.106], [0.398, 6.431, 8.217], [9.341, 2.633, 6.189], [5.518, 4.988, 10.347], [3.865, 2.75, 10.403], [2.081, 8.043, 5.494], [0.166, 2.857, 7.091], [4.703, 9.292, 6.084], [4.036, 4.36, 10.022], [6.062, 10.117, 6.596], [10.09, 9.16, 5.184], [1.162, 10.67, 17.9], [6.029, 2.026, 8.711], [1.642, 6.397, 14.825], [9.2, 10.286, 5.96], [1.023, 9.451, 9.439], [0.94, 3.828, 9.587], [1.026, 9.963, 10.986], [9.614, 5.577, 7.622], [10.002, 0.092, 11.173], [5.067, 3.704, 14.198], [9.696, 2.129, 9.487], [6.267, 6.156, 8.15], [10.518, 6.69, 14.803], [4.55, 5.86, 6.241], [2.279, 0.567, 11.189], [10.116, 6.56, 5.254], [7.469, 5.895, 5.934], [5.995, 3.833, 6.711], [8.076, 2.392, 7.169], [6.151, 0.56, 9.379], [8.784, 7.67, 11.606], [9.087, 5.544, 6.045], [8.987, 1.261, 10.684], [3.85, 4.76, 8.412], [1.18, 8.918, 12.18], [1.949, 5.457, 13.545], [6.43, 7.664, 10.308], [2.607, 4.485, 12.469], [6.465, 2.39, 7.193], [4.976, 7.358, 14.527], [0.067, 6.701, 9.763], [9.342, 6.345, 10.784], [4.92, 5.356, 17.548], [8.263, 1.217, 19.407], [4.69, 0.855, 21.504], [8.182, 2.116, 23.083], [4.44, 0.876, 12.494], [10.091, 3.786, 18.277], [8.96, 5.54, 15.733], [6.428, 3.268, 23.512], [7.83, 5.334, 17.511], [6.66, 9.146, 18.207], [9.928, 4.702, 21.981], [9.795, 10.166, 19.79], [4.689, 6.104, 21.499], [9.935, 0.826, 23.458], [1.178, 0.86, 21.5], [4.684, 7.364, 23.08], [2.411, 7.791, 14.635], [6.376, 7.555, 19.517], [9.937, 8.517, 23.51], [8.185, 8.832, 21.697], [4.687, 8.831, 21.692], [6.469, 10.314, 19.905], [8.36, 2.8, 17.849], [4.683, 2.117, 23.083], [4.438, 2.751, 17.918], [4.748, 6.28, 19.405], [8.556, 3.75, 15.033], [4.005, 7.461, 16.281], [6.496, 2.324, 16.376], [1.179, 2.117, 23.082], [1.495, 3.072, 18.09], [1.179, 3.584, 21.691], [1.181, 7.368, 23.077], [3.069, 2.221, 20.003], [7.949, 0.726, 14.452], [6.427, 3.715, 17.938], [6.438, 0.826, 23.455], [4.682, 3.578, 21.688], [2.931, 6.075, 23.443], [9.935, 9.954, 21.984], [8.178, 6.11, 21.5], [2.93, 4.698, 21.978], [8.179, 3.583, 21.693], [1.173, 6.108, 21.497], [4.164, 3.355, 15.501], [2.504, 5.804, 16.159], [6.455, 4.966, 19.748], [4.57, 1.397, 16.221], [2.939, 10.172, 19.772], [2.932, 8.514, 23.509], [3.153, 4.984, 19.469], [3.066, 4.276, 17.606], [10.037, 2.245, 19.695], [6.432, 6.075, 23.456], [9.661, 5.059, 19.734], [6.432, 8.516, 23.514], [4.733, 1.257, 19.494], [6.438, 9.95, 21.986], [8.19, 0.859, 21.502], [1.398, 1.406, 19.52], [8.058, 6.31, 19.349], [6.43, 4.701, 21.983], [6.473, 2.35, 19.46], [9.93, 3.268, 23.51], [2.932, 0.825, 23.451], [8.184, 7.364, 23.084], [2.931, 3.266, 23.508], [2.999, 9.16, 16.604], [8.568, 7.98, 18.286], [1.184, 8.834, 21.686], [9.928, 6.076, 23.453], [2.935, 9.95, 21.984], [8.28, 2.109, 15.722], [10.152, 9.498, 16.217], [9.698, 8.926, 13.923], [10.479, 3.537, 11.251], [0.834, 8.159, 18.459], [8.145, 10.532, 17.779], [0.728, 10.595, 14.206], [5.038, 10.682, 17.784], [9.076, 2.416, 11.824], [0.812, 0.582, 15.977], [4.037, 3.954, 12.978], [9.934, 9.266, 18.093], [6.028, 2.452, 13.761], [6.286, 0.631, 13.541], [2.658, 1.058, 15.665], [3.598, 7.618, 18.496], [10.099, 1.88, 16.192], [9.939, 5.189, 11.745], [5.763, 8.128, 16.859], [7.75, 6.981, 14.862], [2.886, 9.899, 13.752], [2.406, 9.056, 18.324], [10.478, 5.045, 16.835]]}, "notes_on_the_results": {"known_limit": "Where our DFT code holds a lanthanide's 4f shell in the core, it uses pslibrary's PAW files with an added f projector. That projector was set by agreement with VASP, so a repeat in VASP isn't wholly independent. "}, "run_times": ["melt and quench of 2 cells with the learned potential PET-MAD, 64 runs (167 atoms): 2,218 to 6,392 s each on 4 vCPUs (AMD EPYC, Intel Xeon).", "r²SCAN relaxation in our DFT code, 128 runs (167 atoms): 130 to 1,013 s each on 16 vCPUs (AMD EPYC, Intel Xeon).", "HSE06 single point in our DFT code, 4 runs (167 atoms): 500 to 757 s each on 16 vCPUs (AMD EPYC)."]}